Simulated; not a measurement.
{"formula": "ZnInAlTe4", "space_group": "I-4", "property": "band gap", "method": {"name": "HSE06, without phonons or spin–orbit coupling, but for the values that name the coupling", "program": "dft", "known_error": "In our tests on 150 semiconductors to which it gave 1 to 4 eV, HSE06 missed the measured gap by 0.3 eV on average, and was up to about 1 eV too narrow in ionic ones."}, "notes": ["The change that spin–orbit coupling makes to the gap is from HSE06 made self-consistent with it.", "In our tests on 16 gaps under 4 eV, HSE06 with the coupling was 0.2 eV narrower than measured on average, and it can be 1 eV narrower in an ionic crystal.", "Coordinates of k are in the reciprocal axes of the conventional cell."], "values": {"band_gap_eV": 1.9, "gap_type": "indirect", "valence_top_at": "Γ", "conduction_bottom_at": "zone-boundary point k = (0, 0, 1)", "least_direct_gap_eV": 2.17, "least_direct_gap_at": "Γ", "band_gap_with_spin_orbit_eV": 1.62, "least_direct_gap_with_spin_orbit_eV": 1.87}, "structure": {"cell": {"a": 6.027, "c": 12.259}, "sites": [["Zn", "2a", 0, 0, 0], ["In", "2c", 0, 0.5, 0.25], ["Al", "2b", 0, 0, 0.5], ["Te", "8g", 0.2211, 0.2749, 0.627]], "relaxed_in": "r²SCAN+rVV10", "starting_structure": "a calculated one from the Open Quantum Materials Database"}, "ground_state": {"method": "r²SCAN+rVV10", "program": "dft", "energy_above_hull_meV_per_atom": 1, "band_gap_eV": 1.49, "band_gap_with_spin_orbit_eV": 1.24, "magnetic_order": "none"}, "run_times": {"this_property": ["HSE06 single point with band energies (7 atoms, 75 k-points, bands at 5 k-points): 32 s on 16 vCPUs (AMD EPYC).", "HSE06 single point (7 atoms, 16 k-points): 7 s on 16 vCPUs (AMD EPYC).", "HSE06+SOC single point (7 atoms, 16 k-points): 33 s on 16 vCPUs (AMD EPYC).", "Together these used 19 vCPU-minutes."]}}